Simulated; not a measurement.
{"formula": "AuGe(PO4)2", "space_group": "C2/m", "property": "effective masses", "method": {"name": "r²SCAN without spin–orbit coupling or phonons, as the bare bands' conductivity masses, averaged over each edge's carriers at 300 K", "program": "The DFT code and BoltzTraP2 26.3.1"}, "notes": ["A carrier's mass is the harmonic mean over directions.", "The distance to the next band is the least at one k-point, among the states within 0.1 eV of the edge.", "The masses are averaged over magnetic domains.", "Spin–orbit coupling on its heavy atoms can change the masses markedly.", "The moments are held in their order, which a real crystal may have lost at 300 K. Another order, even of nearly the same energy, can halve or double a heavy mass.", "The remaining notes are on the crystal's structure and ground state.", "r²SCAN can choose the wrong magnetic order, or give one to a crystal that really has none."], "caution": "Some of these results are doubtful; see the notes after them.", "structure": {"cell": {"a": 7.953, "b": 5.13, "c": 7.109, "beta": 95.68}, "sites": [["Au", "2a", 0, 0, 0], ["Ge", "2c", 0, 0, 0.5], ["P", "4i", 0.3362, 0, 0.2901], ["O", "4i", 0.2218, 0, 0.4493], ["O", "4i", 0.2486, 0, 0.0906], ["O", "8j", 0.0478, 0.2553, 0.6898]], "relaxed_in": "r²SCAN", "starting_structure": "a calculated one from the Alexandria database"}, "values": {"electron_mass_mₑ": 4.5, "electron_masses_by_direction_mₑ": {"at 21° from [101]": 3.1, "at 14° from [10−1]": 5.0, "along b": 7.5}, "electron_density_of_states_mass_mₑ": 5.4, "effective_density_of_conduction_states_at_300_K_per_cm3": 3.1e+20, "distance_to_the_next_conduction_band_of_its_spin_eV": 3.11, "hole_mass_mₑ": 3.5, "hole_masses_by_direction_mₑ": {"at 9° from [101]": 2.1, "along b": 4.8, "at 2° from [10−1]": 5.4}, "hole_density_of_states_mass_mₑ": 3.8, "effective_density_of_valence_states_at_300_K_per_cm3": 1.8e+20, "distance_to_the_next_valence_band_of_its_spin_eV": 0.01}, "ground_state": {"method": "r²SCAN", "program": "dft", "energy_above_hull_meV_per_atom": 82, "magnetic_order": "antiferromagnetic"}, "notes_on_the_results": {"notes": ["The gap of these bands, 0.76 eV, is well under HSE06's, 2.09, so their edges may be other states than the real ones, or have other shapes.", "The magnetic cell is twice as large as the crystal's primitive cell. That folds the bands, so the next band can be the same one, brought from another wavevector.", "The remaining notes are on the crystal's structure and ground state.", "Without a U, the gap in r²SCAN of a compound with moments on an open d shell can be several times too narrow."], "on_the_method": {"known_error": "We have no test on magnets or on bands as narrow as its electrons' and holes', whose masses depend strongly on the functional, and whose real carriers often hop as small polarons."}}, "run_times": {"this_property": ["r²SCAN single point with band energies, 6 runs (24 atoms, 144 k-points, spin-polarised): from 19 s (bands at 1 k-point) to 78 s (bands at 320 k-points) on 16 vCPUs (AMD EPYC), summing to 4.9 min.", "BoltzTraP2, band interpolation and Boltzmann transport (24 atoms, 10 bands, 541 irreducible k-points): 16 s on 4 vCPUs (AMD EPYC).", "Together these used 80 vCPU-minutes."]}}